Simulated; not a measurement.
{"formula": "Eu", "space_group": "Cmme", "property": "relaxed structure and ground state", "method": {"name": "HSEsol", "program": "dft", "in_general": "The crystal is relaxed with density functional theory in a plane-wave PAW code, using HSEsol, a hybrid of PBEsol with a quarter of exact exchange at short range, with spin. DFT starts from a learned potential's guess (PET-MAD or PET-OMat) where that lies near the starting structure, and from the starting structure too where the guess goes far. A few collinear magnetic orders are tried wherever a moment survives, and the relaxation keeps the starting symmetry unless such an order lowers it. All this is at 0 K, for perfectly ordered crystals, without zero-point energy, spin–orbit coupling, a Hubbard U or long-range dispersion forces. Here r²SCAN relaxes each crystal first and searches its magnetic orders. HSEsol then relaxes it again on a coarser k-mesh, and its energy is corrected to the usual mesh by the change that r²SCAN shows between the two. In HSE06, where we tested it, that leaves an error of about 2 meV per atom in an insulator, and up to 20 in a metal. Where both functionals give a crystal no moments and a gap of over 0.15 eV, and r²SCAN shows that the coarser mesh displaces its structure, that is corrected in the same way.", "caveats": ["HSEsol keeps HSE06's screening length, which HSE06's authors chose partly by its agreement with 13 solids' measured band gaps."]}, "notes": ["Eu's 4f electrons are in the valence. Functionals often place such levels poorly, and we haven't tested HSEsol on them.", "HSEsol began from r²SCAN's result, and ran on a coarser k-mesh. Its energy is corrected to the usual mesh by the change that r²SCAN shows between the two, which in a metal leaves it uncertain by 5 to 20 meV per atom."], "structure": {"cell": {"a": 4.728, "b": 6.346, "c": 6.243}, "sites": [["Eu", "4g", 0, 0.25, 0.2404]], "relaxed_in": "HSEsol", "starting_structure": "a measured one from the Crystallography Open Database", "before_relaxation": {"space_group": "Im-3m", "cell": {"a": 4.551}, "sites": [["Eu", "2a", 0, 0, 0]]}}, "values": {"volume_Å3_per_atom": 46.82, "density_g_per_cm3": 5.39, "formation_energy_eV_per_atom": 0.002, "band_gap_eV": 0.0, "magnetic_order": "antiferromagnetic", "net_spin_moment_μB_per_formula_unit": 0.0, "largest_atomic_spin_moment_μB": 7.26}, "measured": ["Measured at 5 K, in space group Im-3m: a = 4.551 Å (Wyckoff, Crystal Structures, volume 1, 1963; COD 9008534). The relaxed volume is 0.6% smaller. The relaxed crystal is less symmetric than the measured one: its cell's shape differs by strains of up to 4.0%, and its atoms are displaced by up to 0.06 Å. The measured crystal has half as many atoms in its primitive cell."], "notes_on_the_results": {"notes": ["Relaxed Eu: space group Cmme, 2 atoms in the primitive cell, 46.82 Å³ per atom, 5.39 g/cm³", "The crystal began in space group Im-3m with 1 atom in the primitive cell, and lost some of that symmetry.", "Neighbours: Eu has 12 Eu at 3.82 to 4.54 Å.", "Formation energy: 0.002 eV per atom, from distorted bcc Eu (space group Cmme, antiferromagnetic in the lowest state that our search found in HSEsol).", "Magnetism: antiferromagnetic, with no net moment. Spins are parallel out to 3.96 Å, and opposed in all of the Eu–Eu pairs at 4.01 Å and in none at 4.37 Å. The spins form (001) layers 3.0 to 3.2 Å apart, two up and two down. The moments within atomic spheres, whose radii are about 0.4 of each atom's shortest bond and so grow with it, are Eu ±7.26 μB. r²SCAN searched the magnetic orders from five collinear starts, and its best with opposed spins was then relaxed in HSEsol, as were parallel spins. In HSEsol it lies 37 meV per Eu below them, give or take 20 on these k-meshes. In r²SCAN itself, the best order with opposed spins lies 56 meV per Eu below parallel spins.", "r²SCAN had relaxed the crystal to 43.26 Å³ per atom.", "Band gap (HSEsol): none, so it is a metal."]}, "run_times": {"this_calculation": ["The learned potential PET-OMat, first guess at the structure, which DFT may not use (1 atom): 11 s on 4 vCPUs (AMD EPYC).", "r²SCAN single point, 12 runs (spin-polarised): from 4 s (1 atom, 6×6×6 k-mesh) to 56 s (4 atoms, 432 k-points, light settings) on 4 vCPUs, summing to 4.2 min.", "r²SCAN single point (4 atoms, 1,176 k-points, spin-polarised): 22 s on 16 vCPUs (AMD EPYC).", "r²SCAN relaxation, 2 runs (1 atom, spin-polarised): 38 s (17×17×17 k-mesh, 4 steps) and 52 s (13×13×13 k-mesh, 7 steps) on 4 vCPUs (Intel Xeon).", "r²SCAN relaxation, 5 runs (spin-polarised): from 15 s (2 atoms, 960 k-points, 4 steps) to 79 s (4 atoms, 1,440 k-points, 6 steps) on 16 vCPUs, summing to 4.5 min.", "HSEsol single point, 2 runs (4 atoms, 432 k-points, spin-polarised): 5.9 to 6.7 min each on 32 vCPUs.", "HSEsol single point, 2 runs (1 atom, 12×12×12 k-mesh, spin-polarised): 44 to 54 s each on 16 vCPUs.", "PBEsol+U single point, 4 runs (spin-polarised): from 1 s (1 atom, 4×4×4 k-mesh) to 4 s (4 atoms, 16 k-points) on 4 vCPUs (AMD EPYC), summing to 10 s.", "PBEsol+U search for the lowest filling of the orbitals, 2 runs (spin-polarised, light settings): 2 s (1 atom, 4×4×4 k-mesh) and 6 s (4 atoms, 16 k-points) on 4 vCPUs (AMD EPYC).", "HSEsol relaxation (4 atoms, 432 k-points, spin-polarised, 7 steps): 33 min on 32 vCPUs (AMD EPYC).", "HSEsol relaxation (1 atom, 12×12×12 k-mesh, spin-polarised, 5 steps): 5.6 min on 16 vCPUs (AMD EPYC).", "Together these used 28 vCPU-hours."]}}